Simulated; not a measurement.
{"formula": "YbRhIn5", "space_group": "P4/mmm", "property": "relaxed structure and formation energy", "method": {"name": "r²SCAN", "program": "dft", "known_error": "On alloys and other crystals with few anions or none in our tests, it missed measured formation enthalpies by 0.05 eV per atom and volumes by 1.5% on average."}, "notes": ["A learned potential took the relaxation's first steps, and DFT finished it. No distortion of lower symmetry was looked for, except any that an order of spins or orbitals brings, so the crystal may be unstable against one.", "The values with spin–orbit coupling rest on a further run, with no atom moved. All the others leave it out.", "The hull is built from a list of measured and predicted phases of these elements, in the same method. Most of those were relaxed by a learned potential and then loosely by DFT, which in a few left the potential's cell as it was.", "In our tests the cohesive energies of 22 transition metals missed by 0.4 eV per atom on average, and a compound carries its elements' errors in proportion.", "The states at the Fermi level are averaged over about 0.1 eV.", "A label such as In1 counts that element's sites, in the structure's order.", "The formation energy is relative to fcc Yb, fcc Rh and tetragonal In.", "Our list of phases has no other structure of this formula, so none was compared.", "r²SCAN binds trivalent Yb too weakly, by about 0.6 eV for each Yb atom beyond its usual error, and divalent YbCl₂ by 0.4, in our tests against measurement. It also puts Yb's filled 4f levels too high, which narrows the gap of a compound of divalent Yb or closes it."], "structure": {"cell": {"a": 4.619, "c": 7.457}, "sites": [["Yb", "1a", 0, 0, 0], ["Rh", "1b", 0, 0, 0.5], ["In", "1c", 0.5, 0.5, 0], ["In", "4i", 0, 0.5, 0.3003]], "relaxed_in": "r²SCAN", "before_relaxation": {"source": "a measured one from the Crystallography Open Database", "space_group": "P4/mmm", "cell": {"a": 4.595, "c": 7.442}, "sites": [["Yb", "1a", 0, 0, 0], ["Rh", "1b", 0, 0, 0.5], ["In", "1c", 0.5, 0.5, 0], ["In", "4i", 0, 0.5, 0.3008]]}}, "values": {"formation_energy_eV_per_atom": -0.516, "energy_above_hull_meV_per_atom": 0, "cohesive_energy_eV_per_atom": 3.3, "band_gap_eV": 0.0, "states_at_fermi_level_per_eV_per_atom": 0.37, "unenhanced_sommerfeld_coefficient_mJ_per_K2_per_mol_of_atoms": 0.88, "density_g_per_cm3": 8.87, "volume_Å3_per_atom": 22.73, "magnetic_order": "none", "formation_energy_with_spin_orbit_eV_per_atom": -0.521, "band_gap_with_spin_orbit_eV": 0.0, "states_at_fermi_level_with_spin_orbit_per_eV_per_atom": 0.51, "dimensions_of_bonding": 3, "is_polar": false, "nearest_neighbours_Å": {"Rh–In": 2.75, "In–In": 2.98, "Yb–In": 3.22}, "neighbours": {"Yb": "12 In (8 at 3.22 and 4 at 3.27 Å)", "Rh": "8 In at 2.75 Å [cube]", "In1": "8 In at 3.22 Å and 4 Yb at 3.27 Å [cuboctahedron]", "In2": "2 Rh at 2.75 Å, 7 In (1 at 2.98, 2 at 3.22 and 4 at 3.27 Å) and 2 Yb at 3.22 Å"}, "shortest_distances_of_other_pairs_Å": {"Yb–Rh": 3.73}, "lowest_mixture_of_other_formulas": [{"formula": "Yb2RhIn8", "space_group": "P4/mmm", "share_of_atoms": 0.786, "formation_energy_eV_per_atom": -0.504, "structure_is_by_analogy": true}, {"formula": "RhIn3", "space_group": "P4_2/mnm", "share_of_atoms": 0.127, "formation_energy_eV_per_atom": -0.392, "structure_is_from": "the Materials Project"}, {"formula": "Rh5In6", "space_group": "P-3m1", "share_of_atoms": 0.087, "formation_energy_eV_per_atom": -0.512, "structure_is_from": "our own calculations"}], "energy_above_that_mixture_meV_per_atom": -26}, "measured": ["Measured at an unlisted temperature: a = 4.595 Å and c = 7.442 Å (Zaremba et al., Zeitschrift für anorganische und allgemeine Chemie 629, 1157, 2003; COD 1536989). The relaxed volume is 1.2% larger. In the measured cell, the relaxed fractional coordinates put every atom within 0.01 Å of its measured place.", "Measured: volume 22.45 Å³/atom (diffraction)."], "notes_on_the_results": {"notes": ["The relaxed crystal is itself among the listed phases, one from the Materials Project, and the Materials Project or the COD lists a sample in its space group.", "No lower state came from starting with parallel or opposed spins."]}, "run_times": {"relaxation_and_ground_state": ["r²SCAN single point, 10 runs: from 9 s (7 atoms, 192 k-points, light settings) to 2.2 min (14 atoms, 128 k-points, spin-polarised, light settings) on 4 vCPUs (AMD EPYC), summing to 8.9 min.", "r²SCAN relaxation (7 atoms, 216 k-points, 5 steps): 47 s on 4 vCPUs (AMD EPYC).", "r²SCAN relaxation (7 atoms, 576 k-points, 4 steps): 27 s on 16 vCPUs (AMD EPYC).", "r²SCAN single point with band energies (7 atoms, 294 k-points, bands at 129 k-points): 26 s on 4 vCPUs (AMD EPYC).", "r²SCAN single point with density of states (7 atoms, 128 k-points, 1,024-point k-mesh for the density of states): 19 s on 4 vCPUs (AMD EPYC).", "r²SCAN+SOC single point with density of states (7 atoms, 128 k-points, 1,024-point k-mesh for the density of states): 53 s on 16 vCPUs (AMD EPYC).", "Together these used 63 vCPU-minutes."]}}